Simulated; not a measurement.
{"formula": "Cs2NpBr6", "space_group": "Fm-3m", "property": "phonon spectrum", "method": {"name": "harmonic phonons by finite displacements in r²SCAN+rVV10", "program": "The DFT code for the forces and phonopy 4.13 for the interpolation, with our own scripts for the force constants and sums", "known_error": "In our tests of r²SCAN on magnetic insulators, mostly with a U, the highest optical frequency at Γ, without any longitudinal shift, was typically 1% from the measured one and at worst 35% (17 crystals), and the entropy, which lacks the spins' part, up to 22% too low (4)."}, "notes": ["The force constants are from frozen waves at 4 distinct wavevectors, on a superlattice that is at least 15 Å across.", "Its magnetic state has less symmetry than its space group, as has any distortion that comes with it, which can split modes, and where it makes two kinds of one named point, the softer is listed.", "The LO–TO splitting is from Born charges and ε∞ found by perturbation theory with PBEsol+U, on the crystal as relaxed in PBEsol+U, with a U of 4 eV on Np, so the longitudinal modes and the highest frequency are less sure than the rest.", "The optical frequencies at Γ are without the shift of the longitudinal modes.", "The sums over the modes are given whether or not the crystal survives to each temperature, and leave out anharmonicity, thermal expansion and the spins' part.", "An instability between the calculated wavevectors could be missed, as could a weak one to a uniform strain.", "The Debye temperature is that of a Debye spectrum with the same mean frequency, and can lie far from the usual one, which rests on the sound waves.", "The dispersion's lines are in the reciprocal axes of the conventional cell, and run from Γ up to the wave that doubles the primitive cell. A point with * is interpolated, which is least sure for the lowest branches, and can make a real mode imaginary. At ζ = 0 the longitudinal modes have their shift for that direction. The moments make some equivalent directions unlike. Each line is only one of those, and its indices don't say which.", "The vibrations are calculated without spin–orbit coupling, which can shift them with such heavy atoms.", "We haven't tested the vibrations of any compound of Np, Pu, Am or Cm against measurement.", "The remaining notes are on the crystal's structure and ground state.", "A partly filled 5f shell has several states in r²SCAN, and a calculation can end in one that is up to 0.1 eV per atom above the lowest, with another gap and another ranking of the magnetic orders. An order of the 5f electrons can distort a crystal far more here than it really does: in our tests it strained a cubic one by 3.5%.", "The ground state's moments on neptunium are the spins alone, without the orbital moments that spin–orbit coupling brings. The real moments on neptunium, and their order, may be quite different, or they may vanish.", "r²SCAN puts the filled 5f levels of neptunium too high and the empty ones too low, so the real gap may be much wider than r²SCAN's, as it was by 1.5 to 2 eV in our tests of three dioxides.", "r²SCAN+rVV10 can choose the wrong magnetic order, or give one to a crystal that really has none."], "structure": {"cell": {"a": 10.974}, "sites": [["Cs", "8c", 0.25, 0.25, 0.25], ["Np", "4a", 0, 0, 0], ["Br", "24e", 0.2512, 0, 0]], "relaxed_in": "r²SCAN+rVV10", "starting_structure": "a calculated one from the Materials Project"}, "values": {"has_imaginary_modes": false, "highest_frequency_cm-1": 212, "optical_frequencies_at_gamma_cm-1": [26, 26, 26, 45, 45, 45, 51, 51, 51, 62, 62, 62, 85, 85, 85, 88, 88, 88, 154, 154, 191, 195, 195, 195], "highest_longitudinal_frequency_at_gamma_cm-1": 210, "frequencies_at_zone_boundary_cm-1": {"L": [22, 22, 35, 36, 41, 45, 49, 49, 49, 50, 50, 54, 54, 67, 67, 80, 80, 82, 82, 85, 90, 161, 161, 187, 188, 188, 212], "X": [28, 32, 32, 39, 39, 44, 47, 49, 49, 57, 57, 57, 63, 65, 65, 77, 77, 81, 82, 82, 90, 154, 173, 186, 194, 194, 196]}, "dispersion_cm-1": {"(ζ, 0, 0)": {"ζ = 0": [0, 0, 0, 26, 26, 26, 45, 45, 45, 51, 51, 59, 62, 62, 62, 85, 85, 88, 88, 88, 91, 154, 154, 191, 195, 195, 210], "ζ = 1/2*": [20, 21, 27, 32, 37, 37, 45, 46, 46, 51, 51, 58, 62, 63, 63, 83, 83, 84, 84, 86, 89, 154, 164, 188, 195, 195, 204], "ζ = 1": [28, 32, 32, 39, 39, 44, 47, 49, 49, 57, 57, 57, 63, 65, 65, 77, 77, 81, 82, 82, 90, 154, 173, 186, 194, 194, 196]}, "(ζ, ζ, 0)": {"ζ = 0": [0, 0, 0, 26, 26, 26, 45, 45, 45, 51, 51, 59, 62, 62, 62, 85, 85, 88, 88, 88, 91, 154, 154, 191, 195, 195, 210], "ζ = 1/2*": [21, 29, 36, 37, 39, 40, 45, 48, 48, 51, 53, 55, 60, 64, 67, 78, 82, 83, 84, 86, 88, 160, 161, 187, 188, 195, 207], "ζ = 1": [28, 32, 32, 39, 39, 44, 47, 49, 49, 57, 57, 57, 63, 65, 65, 77, 77, 81, 82, 82, 90, 154, 173, 186, 194, 194, 196]}, "(ζ, ζ, ζ)": {"ζ = 0": [0, 0, 0, 26, 26, 26, 45, 45, 45, 51, 51, 59, 62, 62, 62, 85, 85, 88, 88, 88, 91, 154, 154, 191, 195, 195, 210], "ζ = 1/4*": [14, 14, 31, 33, 33, 33, 45, 45, 46, 51, 51, 58, 59, 64, 64, 82, 82, 86, 86, 87, 90, 158, 158, 189, 192, 192, 211], "ζ = 1/2": [22, 22, 35, 36, 41, 45, 49, 49, 49, 50, 50, 54, 54, 67, 67, 80, 80, 82, 82, 85, 90, 161, 161, 187, 188, 188, 212]}}, "density_of_states": {"bin_width_cm-1": 20, "percent_of_modes": [2, 17, 27, 14, 18, 0, 0, 4, 4, 12, 3]}, "mean_frequency_cm-1": 85, "mean_frequency_by_element_cm-1": {"Cs": 47, "Np": 108, "Br": 94}, "debye_temperature_of_the_mean_frequency_K": 163, "widest_gap_cm-1": 63, "branch_groups": [{"branches": 15, "range_cm-1": [0, 68], "kinetic_energy_percent": {"Br": 52, "Cs": 39}}, {"branches": 6, "range_cm-1": [77, 91], "kinetic_energy_percent": {"Br": 89}}, {"branches": 2, "range_cm-1": [154, 173], "kinetic_energy_percent": {"Br": 99}}, {"branches": 4, "range_cm-1": [184, 212], "kinetic_energy_percent": {"Br": 71, "Np": 29}}], "zero_point_energy_meV_per_atom": 15.8, "vibrational_free_energy_meV_per_atom": {"50 K": 13, "100 K": 2, "200 K": -35, "298 K": -84, "600 K": -278, "1000 K": -595}, "vibrational_entropy_J_per_K_mol_atoms": {"50 K": 13.7, "100 K": 26.9, "200 K": 42.8, "298 K": 52.5, "600 K": 69.7, "1000 K": 82.4}, "isochoric_heat_capacity_J_per_K_mol_atoms": {"50 K": 16.2, "100 K": 21.5, "200 K": 23.9, "298 K": 24.5, "600 K": 24.8, "1000 K": 24.9}, "isochoric_specific_heat_at_298_K_J_per_g_K": 0.224, "mean_on_site_force_constant_N_per_m": {"Cs": 18, "Np": 237, "Br": 56}, "rms_displacement_along_one_axis_at_298_K_Å": {"Cs": 0.182, "Np": 0.133, "Br": 0.18}, "rms_displacement_along_one_axis_at_0_K_Å": {"Cs": 0.054, "Np": 0.035, "Br": 0.057}}, "ground_state": {"method": "r²SCAN+rVV10", "program": "dft", "energy_above_hull_meV_per_atom": 0, "magnetic_order": "antiferromagnetic"}, "notes_on_the_results": {"notes": ["The zone's boundary is listed only where a wave doubles the cell. The softest mode there has 49% of its kinetic energy on Br, 29% on Np and 22% on Cs, and moves the atoms mostly across the wavevector. Np moves furthest.", "The forces are those of its calculated antiferromagnetic order at 0 K.", "The remaining notes are on the crystal's structure and ground state.", "The crystal's relaxation began in space group I4/mmm with 9 atoms in the primitive cell, and ended within 0.03 Å of the higher symmetry of space group Fm-3m.", "The spins lie 7.8 Å or more apart and hardly couple, so they would be paramagnetic at all but the lowest temperatures."]}, "run_times": {"this_property": ["r²SCAN+rVV10 single point, 26 runs (spin-polarised): from 51 s (18 atoms, 32 k-points) to 46 min (36 atoms, 16 k-points) on 16 vCPUs, summing to 5.9 h.", "PBEsol+U single point, 6 runs (18 atoms, spin-polarised): from 15 s (8 k-points, light settings) to 60 s (3×3×3 k-mesh) on 4 vCPUs (AMD EPYC), summing to 3.3 min.", "PBEsol+U search for the lowest filling of the orbitals, 2 runs (18 atoms, 4 k-points, spin-polarised, light settings): 15 s to 3.2 min each on 4 vCPUs (AMD EPYC).", "PBEsol+U relaxation, 2 runs (18 atoms, spin-polarised): 36 s (64 k-points, 2 steps) and 42 s (3×3×3 k-mesh, 5 steps) on 16 vCPUs (AMD EPYC).", "PBEsol+U single point with band energies, 3 runs (18 atoms, 64 k-points, spin-polarised): from 20 s (bands at 7 k-points) to 28 s (bands at 29 k-points) on 16 vCPUs (AMD EPYC), summing to 75 s.", "PBEsol+U DFPT permittivity and Born charges with their ground state (18 atoms, 36 k-points, 144-point k-mesh for the field's response in a reduced basis, spin-polarised): 4.0 min on 16 vCPUs (AMD EPYC).", "phonopy, phonon spectrum and thermal properties from given force constants (9 atoms): 3 s on 4 vCPUs (AMD EPYC).", "phonopy, phonon density of states from given force constants (9 atoms): 2 s on 4 vCPUs (AMD EPYC).", "phonopy, phonon dispersion from given force constants (9 atoms): 2 s on 4 vCPUs (AMD EPYC).", "Together these used 97 vCPU-hours."]}}